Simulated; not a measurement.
{"fragment": "HCO", "formula": "CHO", "covered_by": "PhEt*, 2 in the cell, or 1.3 a nm²", "abbreviations": {"PhEt": "ethylbenzene, C8H10"}, "face": "Ru(0001)", "about": "Part of a network of reactions for the thermal atomic layer deposition of Ru on itself. The slab was cut from the crystal at rev-vdW-DF2's lattice (a = 2.711, c = 4.276 Å), and is 6.4 Å thick, with its lowest 50% of atoms held. In rev-vdW-DF2's tests of this slab with Cl, CO and an adatom, a finer k-mesh than the energies' moved an energy of adsorption by up to 0.01 eV (0.5%), a wider cell (where the site was the same) by 0.01 eV (0.6%), and more held layers by 0.07 eV (3.3%), where the percentages are of those energies' mean size.", "method": "Plane-wave PAW DFT in our DFT code. rev-vdW-DF2 made the structures and vibrations, from starts that learned potentials proposed, and r²SCAN+rVV10, optB88-vdW and RPBE are single points on those structures. optB88-vdW is close kin to rev-vdW-DF2, so their agreement shows little. RPBE has no dispersion, so it binds large fragments too weakly, to the slab and to each other. A star marks what is adsorbed. Energies are electronic, with no zero-point energy unless they say so. PET-MAD ran with D3 dispersion. The slab is Ru100, with its lowest 50 atoms held, in a cell of 1.59 nm² by 25 Å, with a dipole correction. Its k-mesh is 2×2 shifted for structures and 3×3 shifted for energies, which are extrapolated from a Gaussian smearing of 0.2 eV. Each energy had a search for lower electronic states. rev-vdW-DF2's also tested for a magnet, and the other methods have spin only where it found one. In a bond or a structure the slab's atoms are marked (s) and the layer's (l), and z is from the slab's highest atom under the layer alone. Atoms count as bonded within 1.22 times the sum of their covalent radii plus 0.1 Å, and hollows of different stacking aren't told apart. Wavenumbers are with the slab held still, so by the reduced mass the stretch of a bond to one of its atoms is too low, by up to about half where that atom is much the lighter. The layer is held still too, so the stretch of a heavy atom's bond to one of its light atoms can be several times too low. The layer's copies are spectators, and whatever the equation names is added to them. Every structure has that same count, which stay whole on the slab but are arranged anew, and its energy is taken against the layer alone, as its own search arranged it, which needn't be the lowest way. What is added can squeeze the spectators into the rest of a small cell, which can cost more than on a wide face at this coverage. Only a metal atom that is added, bare or in a complex, may bond to spectators, and not if one of its ligands is their like. Any other bond to one counts as another species, and so as another step. Whether such a layer would form, or last at a process's temperature, isn't tested here.", "the_layer_alone_in_rev-vdW-DF2": {"copies_by_their_bonds": {"C to 1 Ru (×5)": 2}}, "known_errors": ["Against 9 binding energies of H, O and small molecules on Ru, Rh and Ir, derived from measurements, the mean absolute error was 0.33 eV (29% of the mean size) in rev-vdW-DF2, 0.49 (43%) in r²SCAN+rVV10, 0.33 (29%) in optB88-vdW and 0.29 (25%) in RPBE. In rev-vdW-DF2, all of them were too strong. RPBE's error is mostly that of NH₃ and two alkanes, which it binds too weakly or not at all. In rev-vdW-DF2, 7 differences between them of over 0.2 eV (0.61 on average) were 25% off, and 100% had the right sign. So rev-vdW-DF2 missed our pass mark (0.2 eV and 25%, with differences under 50% off and 85% right in sign). Trends between faces are barely tested. No measured case had a halogen, a precursor or a large ligand, or was on Mo or a compound.", "That check is of clean faces. Among spectators only two values were checked, water's binding among O on Ru and CO's barrier to burning among O on Rh (with 0.44 of a layer, against the measured 0.5), and the mean absolute error was 0.18 eV (20% of the mean size) in rev-vdW-DF2, 0.33 (37%) in r²SCAN+rVV10, 0.18 (21%) in optB88-vdW and 0.27 (30%) in RPBE. These are too few for a pass.", "A lower arrangement may exist. A fragment that is no step's reactant has seldom had such a start.", "Of 161 random states and tops on covered faces, a search twice as long from another seed found one lower by over 0.1 eV for 29 (18%), by 1.12 eV at most, and only a higher one for 25. It found one for 1 of the 2 that had none.", "In 14 random cases with no spin in the narrower cells, VASP's r²SCAN+rVV10 gave the saddles' heights over their two ends within 0.008 eV of this program's on average (1.0% of their mean size), and 0.04 eV at worst."], "search": "The learned potential PET-MAD relaxed 73 starts, and then 32 changes to the lowest. Some were set aside, as it broke up (6 starts); it bonded to a spectator (5 starts). Another learned potential relaxed the lowest again. DFT relaxed 4 of the proposed structures.", "reaction": "CH4(g) + H2O(g) → HCO* + 2.5 H2(g)", "its_energy_eV": {"covered": {"rev-vdW-DF2": 1.0, "r²SCAN+rVV10": 1.1, "optB88-vdW": 0.94, "RPBE": 1.77, "range": "0.83 eV, 69% of their mean size (0.16 eV without RPBE)", "signs": "agree"}}, "in_rev-vdW-DF2": {"bonded": "C to 1 Ru; O to 1 Ru", "bonds_to_the_slab_Å": {"C1–Ru(s)": [1.97], "O3–Ru(s)": [2.15]}, "own_bonds_Å": {"C1–H2": 1.11, "C1–O3": 1.28}, "bader_charge_e": -0.51, "bader_charges_e": {"C1": 0.53, "H2": 0.04, "O3": -1.09}, "work_function_eV": {"the_layer_alone": 3.92, "with_it": 3.91}, "wavenumbers_cm-1": "99 209 223 357 535 744 1215 1297 2827", "to_the_nearest_spectators_Å": ["O3–H(l) 2.31", "O3–H(l) 2.59"], "structure_Å": "C1 0.00 0.00 1.83; H2 0.23 -0.56 2.77; O3 -0.60 1.12 2.01; Ru(s) 0.50 -0.67 0.05; Ru(s) -0.84 1.65 -0.06; H(l) -2.86 1.17 2.50; H(l) -0.29 3.64 2.51"}, "notes": ["So that value says nothing of the layer's effect, and isn't given."], "doubts": ["Some of these results are doubtful; see the notes after them."], "notes_on_the_results": {"doubts": ["In rev-vdW-DF2 1 of 4 starts of HCO* didn't stay as they were. The lowest of those became CO* + H*, 0.97 eV below the given state, which may be short-lived."]}, "run_times": ["a search for a fragment's layers with the learned potential PET-MAD (208 atoms): 3,954 s on 16 vCPUs (AMD EPYC).", "anneals by molecular dynamics, and relaxations with a learned potential, and not DFT (136 atoms): 114 s on one shared H100.", "relaxations with a learned potential, and not DFT, 2 runs (136 to 139 atoms): 2 s each on one shared H100.", "rev-vdW-DF2 relaxation of a slab in our DFT code, 8 runs (136 to 139 atoms): 252 to 1,374 s each on 16 vCPUs (AMD EPYC, Intel Xeon).", "rev-vdW-DF2 single point on a slab in our DFT code, with a search for lower electronic states, 3 runs (136 to 139 atoms): 80 to 1,214 s each on 16 vCPUs (AMD EPYC).", "a search for a fragment's poses with the learned potential PET-MAD (103 atoms): 257 s on 16 vCPUs (AMD EPYC).", "a search for a fragment's poses among spectators with the learned potential PET-MAD (139 atoms): 514 s on 16 vCPUs (Intel Xeon).", "r²SCAN+rVV10 single point on a slab in our DFT code, with a search for lower electronic states, 2 runs (136 to 139 atoms): 437 to 538 s each on 16 vCPUs (AMD EPYC, Intel Xeon).", "optB88-vdW single point on a slab in our DFT code, with a search for lower electronic states, 2 runs (136 to 139 atoms): 119 to 120 s each on 16 vCPUs (AMD EPYC).", "RPBE single point on a slab in our DFT code, with a search for lower electronic states, 2 runs (136 to 139 atoms): 98 to 109 s each on 16 vCPUs (AMD EPYC).", "rev-vdW-DF2 force constants of an adsorbate by finite differences in our DFT code (139 atoms): 786 s on 16 vCPUs (AMD EPYC)."]}